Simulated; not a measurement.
{"property": "adsorption energy", "adsorbate": "SiH3(NEt2)", "adsorbate_name": "(diethylamino)silane", "adsorbate_formula": "C4H13NSi", "surface": "bare NiSi(010), in the setting Pnma, whose b is the shortest axis", "series": ["Adsorption of the monoaminosilanes on bare NiSi(010), in the setting Pnma, whose b is the shortest axis, changing the amino group", "Adsorption of SiH3(NEt2) on bare silicides and aluminides, changing the compound"], "definition": "The energy of the slab with one adsorbate, less those of the relaxed clean slab and the free adsorbate, so that a negative one means binding. It has no zero-point, thermal or spin–orbit term.", "method": "Plane-wave PAW DFT, with a dipole correction and Gaussian smearing of 0.2 eV, extrapolated to none. r²SCAN+rVV10 relaxed the slabs at a cutoff of 570 eV with a shifted 2×2 mesh, and their energies are single points with a shifted 3×3 mesh. rev-vdW-DF2 and vdW-DF2 each relaxed the lowest structure and its references again, with no search of its own (so a looser form may be lower in it) and with the slab scaled to its own lattice, at 510 eV (570 for vdW-DF2). The free adsorbate is in a box, at Γ with 0.01 eV of smearing, relaxed from a conformer that the learned potential OrbMol chose. The DFT code's cutoffs are the middle of a smooth edge, and its single points have its search for lower electronic states. The slab's runs have no spin.", "slab": "The slab was cut from the bulk crystal, with 5 atomic layers. The lowest 2 are held at the bulk's places. Its cell has 40 Ni and 40 Si, and one adsorbate on one side, which is 0.89 per nm².", "search": "The learned potential PET-MAD with D3 and another learned potential proposed poses from 240 starts and 48 further moves. DFT took a few steps in 10 trials, and went on to relax 3. The search was for the whole molecule, and didn't look for its reactions, whose products may lie much lower. Starts were put in contact, so a barrier may lie between the gas and a structure here.", "known_errors": "This sort of face wasn't checked against measurements. On others r²SCAN+rVV10 mostly bound small adsorbates too strongly, with mean errors of 23% for atoms, radicals and CO on bare metals, 31% for other molecules there and 41% on bare conducting compounds. Against the RPA on its own structures, on Cu, Ru, Mo and TiN, r²SCAN+rVV10 bound molecules more strongly by 0.42 eV on average (44%, in 38 cases), and atoms and radicals by 0.45 eV (12%, in 17). rev-vdW-DF2 did so by 21% and 13%. In 70 random cases, two searches that were at least as thorough as this one differed by over 0.05 eV in five (by up to 1.2 eV, or about 50%), and in a sixth only one of them found a minimum with the molecule whole. So a lower structure is missed in a few per cent or more. In 25 cases, 1.3 to 2 times the area moved the energy by 0.02 eV on average (1%), and 0.19 at most. On ten metallic faces two more held layers moved CO's and O's energies by 0.06 eV on average (2%), and by 0.13 at most.", "notes": ["This five-layer slab takes a (1×2) distortion of up to 0.5 Å, which is calculated and not a measured one, and an adsorbate can change it.", "The energies here count from a higher, metastable form."], "doubts": ["Some of these results are doubtful; see the notes after them."], "adsorption_energy_eV": {"r²SCAN+rVV10": -2.35, "rev-vdW-DF2": -1.98, "vdW-DF2": -0.37}, "agreement": "The 3 functionals agree on the sign. They span 1.98 eV, or 84% of r²SCAN+rVV10's value.", "log10_of_the_desorption_rate_per_s": {"about": "Only an estimate, which takes the binding energy for the barrier. Its prefactor of 1e16 per second is assumed, and could be off by two or three powers of ten. Each 0.1 eV of error in the energy is about another, and r²SCAN+rVV10 mostly binds too strongly, so the true rate is probably higher, and may lie outside the range. A reaction may come first.", "150 °C": {"r²SCAN+rVV10": -12, "range_over_the_functionals": [-12, 12]}, "300 °C": {"r²SCAN+rVV10": -5, "range_over_the_functionals": [-5, 13]}}, "in_r²SCAN+rVV10": {"geometry": {"about": "A bond here is a distance within 0.4 Å of the sum of two covalent radii, or 0.3 Å with H.", "binding": "Its Si is bonded to 2 Ni of the surface; 2 of its H are each bonded to 1 Ni of the surface; its N is bonded to 1 Si of the surface.", "bonds_to_the_surface": {"adsorbate Si (which had bonds to 3 H and 1 N) to surface Ni": {"ang": [2.21, 2.26], "bond_index_ICOBI": [0.32, 0.29]}, "adsorbate H (which had bonds to 1 Si) to surface Ni": {"ang": [1.58, 1.59], "bond_index_ICOBI": [0.22, 0.19]}, "adsorbate N (which had bonds to 2 C and 1 Si) to surface Si": {"ang": [1.97], "bond_index_ICOBI": [0.59]}}, "height_of_its_lowest_Si_over_the_outermost_Ni_and_Si_ang": 1.96, "its_most_changed_bonds_free_and_adsorbed_ang": {"Si–H": [[1.484, 1.71], [1.484, 1.675], [1.496, 1.485]], "Si–N": [[1.716, 1.874]], "C–N": [[1.46, 1.506], [1.459, 1.495]]}, "angles_free_and_adsorbed_deg": {"at its bonded N": [[116.2, 119.2, 119.9], [111.2, 112.0, 114.9]]}, "largest_move_in_the_slab_but_for_H_ang": {"Ni": 0.3}, "shortest_distance_to_its_periodic_images_ang": 5.91}, "parts_of_the_energy_eV": {"straining_the_slab": 0.48, "straining_the_adsorbate": 1.95, "between_its_periodic_images_without_the_slab": -0.01, "joining_the_two_in_those_shapes": -4.77}, "rVV10's_term_within_the_whole_eV": -0.64, "bader_charges_e": {"net_on_the_adsorbate's_atoms": -0.23, "at_its_closest_bonds_before_and_after": {"adsorbate Si (which had bonds to 3 H and 1 N)": [2.9, 2.3], "adsorbate H (which had bonds to 1 Si)": [-0.7, -0.49], "surface Ni": [-0.53, -0.46], "adsorbate N (which had bonds to 2 C and 1 Si)": [-1.54, -1.6]}}, "dipole_of_the_free_adsorbate_debye": 1.23, "work_function_clean_and_covered_eV": [4.81, 3.62], "d_band_centre_of_the_clean_site_from_the_fermi_level_eV": {"Ni": -1.97}, "other_relaxed_structures": [{"binding": "Its Si is bonded to 1 Ni and 1 Si of the surface; 1 of its H is bonded to 1 Ni of the surface; its N is bonded to 1 Si of the surface; 1 of its H is bonded to 1 Si of the surface.", "closest_bonds": ["adsorbate Si (which had bonds to 3 H and 1 N) to surface Ni, 2.26 Å", "adsorbate H (which had bonds to 1 Si) to surface Ni, 1.60 Å"], "energy_from_the_same_zero_eV": -2.03}, {"binding": "It is split into C4H12NSi (bonded to the surface's Ni and Si) and H (bonded to the surface's Si). Within the adsorbate 1 Si–H bond opened. Within the slab 1 Ni–Si bond opened.", "energy_from_the_same_zero_eV": -2.16}], "structure": {"about": "In Å, from the slab's nearest atom, with z along the outward normal.", "cell_ang": [[10.179, 0.0, 0.0], [0.0, 11.095, 0.0], [0.0, 0.0, 28.0]], "adsorbate": ["Si 1.31 0.07 1.78", "H 1.10 0.53 3.17", "H -0.33 -0.35 1.51", "H 2.84 0.71 1.54", "C 1.34 -4.01 2.77", "C 0.91 -2.57 2.60", "N 1.88 -1.71 1.83", "C 3.29 -1.91 2.28", "C 3.54 -1.49 3.71", "H 0.50 -4.58 3.18", "H 2.19 -4.13 3.44", "H 1.59 -4.47 1.80", "H -0.04 -2.52 2.07", "H 0.76 -2.10 3.58", "H 3.93 -1.33 1.60", "H 3.55 -2.96 2.12", "H 2.95 -2.06 4.42", "H 4.60 -1.66 3.94", "H 3.34 -0.43 3.86"], "nearest_atoms_of_the_slab": ["Ni 0.00 0.00 0.00", "Ni 2.49 0.81 0.00", "Si 1.61 -1.68 -0.12", "Ni 2.49 -5.61 -0.21", "Ni 5.03 -0.08 -0.25", "Si 4.22 -4.24 -0.21", "Si 4.40 2.18 -0.26", "Si -0.92 -4.22 -0.14", "Ni -2.55 0.67 -0.29", "Si -0.83 2.24 -0.23", "Si 3.46 -0.95 -1.58", "Ni -0.04 -6.42 -0.24", "Si 1.80 3.30 -0.16", "Si 6.73 -1.51 -0.20", "Si -1.50 -0.91 -1.61", "Si 0.96 -4.83 -1.65", "Ni 0.04 -2.60 -1.53", "Ni 5.14 -2.56 -1.58", "Si 0.93 0.89 -1.84", "Ni 2.59 -3.20 -1.57"]}}, "as_the_other_functionals_relaxed_it": {"rev-vdW-DF2": {"lattice_longer_by_percent": 0.9, "binding": "Its Si is bonded to 2 Ni of the surface; 2 of its H are each bonded to 1 Ni of the surface; its N is bonded to 1 Si of the surface. Within the slab 3 Ni–Si bonds formed.", "bond_from_its_Si_to_Ni_ang": 2.23, "clean_slab's_largest_move_from_r²SCAN+rVV10's_scaled_one_ang": 0.5}, "vdW-DF2": {"lattice_longer_by_percent": 4.0, "bond_from_its_Si_to_Ni_ang": 2.27, "clean_slab's_largest_move_from_r²SCAN+rVV10's_scaled_one_ang": 0.5}}, "orbital_levels_from_the_vacuum_eV": {"about": "An empty level within 1.2 eV of the vacuum is left out.", "r²SCAN+rVV10": {"free_adsorbate": {"highest_filled": -5.28}}}, "notes_on_the_results": {"doubts": ["In rev-vdW-DF2 an atom of the slab far from the adsorbate moved by 0.4 Å, so that value may depend on the size of the cell, and compare two forms of the slab."]}, "runs_below": "They are those on the slab with its adsorbate, and any that ran out of memory. The references' had like inputs, and are left out with their warnings. The first steps were stopped after six on purpose, which the DFT code can call a failure.", "run_times": ["relaxations with a learned potential, and not DFT (99 atoms): 43 s on one shared H100.", "search for poses with the learned potential PET-MAD-S 1.6.0 and D3 (99 atoms): 987 s on 16 vCPUs (AMD EPYC).", "r²SCAN+rVV10 first steps from several poses in the DFT code, 3 runs (99 atoms): 406 to 1,386 s each on 8 vCPUs (AMD EPYC, Intel Xeon).", "r²SCAN+rVV10 relaxation, 3 runs (99 atoms): 157 to 894 s each on 8 vCPUs (AMD EPYC, Intel Xeon).", "run in the DFT code that needed more memory: 825 s on 8 vCPUs (Intel Xeon).", "r²SCAN+rVV10 single point (99 atoms): 1,159 s on 16 vCPUs (Intel Xeon).", "r²SCAN+rVV10 single point, 2 runs (99 atoms): 512 to 526 s each on 8 vCPUs (Intel Xeon).", "rev-vdW-DF2 relaxation (99 atoms): 226 s on 8 vCPUs (AMD EPYC).", "rev-vdW-DF2 single point (99 atoms): 115 s on 8 vCPUs (AMD EPYC).", "vdW-DF2 relaxation (99 atoms): 514 s on 8 vCPUs (AMD EPYC).", "vdW-DF2 single point (99 atoms): 116 s on 8 vCPUs (AMD EPYC)."]}